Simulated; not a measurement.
{"formula": "Rb2CoF5", "space_group": "Pmmm", "property": "effective masses", "method": {"name": "r²SCAN+U without spin–orbit coupling or phonons, as the bare bands' conductivity masses, averaged over each edge's carriers at 300 K", "program": "The DFT code and BoltzTraP2 26.3.1"}, "notes": ["A carrier's mass is the harmonic mean over directions.", "The distance to the next band is the least at one k-point, among the states within 0.1 eV of the edge.", "The moments are held in their order, which a real crystal may have lost at 300 K. Another order, even of nearly the same energy, can halve or double a heavy mass.", "Values are capped at 50 mₑ. A heavier mass is only rough, and the interpolation's noise can make it far too light.", "These masses can depend strongly on the U, and with the same U two codes differed by a quarter in one of our tests. Real carriers in such a crystal may hop as small polarons, which are left out.", "The remaining notes are on the crystal's structure and ground state.", "In our tests on five chlorides and bromides, the gap in r²SCAN with a U was up to 1.5 eV too narrow. We have tested no fluoride, whose gap may be several eV too narrow.", "r²SCAN+U can choose the wrong magnetic order, or give one to a crystal that really has none.", "With a U, an order of the d orbitals can distort a crystal far more than it really does."], "caution": "Some of these results are doubtful; see the notes after them.", "values": {"electron_mass_mₑ": "over 50", "electron_masses_by_direction_mₑ": {"along a": 29, "along c": "over 50", "along b": "over 50"}, "electron_density_of_states_mass_mₑ": 30, "effective_density_of_conduction_states_at_300_K_per_cm3": 4.1e+21, "distance_to_the_next_conduction_band_of_its_spin_eV": 0.05, "hole_mass_mₑ": "over 50", "hole_masses_by_direction_mₑ": {"along c": "over 50", "along b": "over 50", "along a": "over 50"}, "hole_density_of_states_mass_mₑ": 28, "effective_density_of_valence_states_at_300_K_per_cm3": 3.8e+21, "distance_to_the_next_valence_band_of_its_spin_eV": 0.17}, "structure": {"cell": {"a": 3.946, "b": 6.106, "c": 6.199}, "sites": [["Rb", "1a", 0, 0, 0], ["Rb", "1g", 0, 0.5, 0.5], ["Co", "1d", 0.5, 0, 0.5], ["F", "1c", 0, 0, 0.5], ["F", "4v", 0.5, 0.2156, 0.2813]], "relaxed_in": "r²SCAN+U (U = 2.3 eV on Co)", "starting_structure": "a calculated one from the Alexandria database"}, "ground_state": {"method": "r²SCAN+U", "program": "dft", "energy_above_hull_meV_per_atom": 0, "magnetic_order": "antiferromagnetic"}, "notes_on_the_results": {"notes": ["Electrons: 29.2 mₑ along a, 390 along c and 4200 along b, with a harmonic mean of 81. Their density-of-states mass, with all bands and valleys, is 29.9 mₑ. At the edge's own wavevector, the next band of its spin lies 0.08 eV higher. Among the states within 0.1 eV of the edge, that vertical distance falls to about 0.05 eV.", "Holes: 94 mₑ along c, 110 along b and 840 along a, with a harmonic mean of 140. Their density-of-states mass, with all bands and valleys, is 28.4 mₑ. At the edge's own wavevector, the next band of its spin lies 0.24 eV lower. Among the states within 0.1 eV of the edge, that vertical distance falls to about 0.17 eV.", "The gap of these bands, 2.43 eV, is well under HSE06's, 4.10, but HSE06 can overstate the gaps of such compounds, so either may be the nearer.", "The magnetic cell is twice as large as the crystal's primitive cell. That folds the bands, so the next band can be the same one, brought from another wavevector.", "The remaining notes are on the crystal's structure and ground state.", "The crystal's structure is within 0.1 Å of space group P4/mmm.", "The crystal's relaxation began in space group P4/mmm with 8 atoms in the primitive cell, and didn't keep that symmetry."], "on_the_method": {"known_error": "We have no test on magnets or on bands as narrow as its electrons' and holes', whose masses depend strongly on the functional and the U, and whose real carriers often hop as small polarons."}}, "run_times": {"this_property": ["r²SCAN+U single point with band energies, 5 runs (16 atoms, 5×5×5 k-mesh, spin-polarised): from 10 s (bands at 1 k-point) to 39 s (bands at 320 k-points) on 16 vCPUs, summing to 1.8 min.", "BoltzTraP2, band interpolation and Boltzmann transport (16 atoms, 8 bands, 42 irreducible k-points): 4 s on 4 vCPUs (Intel Xeon).", "Together these used 30 vCPU-minutes."]}}